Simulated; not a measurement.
{"material": "amorphous TiO₂", "defect": "interstitial C", "method": "These results are calculated by density functional theory, in the hybrid HSE06 unless a key names another functional. The film is modelled by 6 periodic cells, with no surface, which were chosen from 8 for a low energy and a wide gap. First the learned potential PET-MAD-S 1.6 quenched them from the melt at about 50 K/ps, with springs to keep hot anions from pairing. r²SCAN then aged each by keeping whichever of over 100 local disturbances lowered it, and r²SCAN+rVV10 relaxed it to zero stress. Plain r²SCAN then relaxed its atoms once more. Each site is a random hollow of a cell. The film only relaxes about the defect, and isn't melted or annealed with it, so an impurity that was there during growth may be bonded otherwise. The search can move the defect by a bond or more, and to another place at each charge. Our plane-wave PAW DFT code relaxed each charge at fixed volume and spin, first in r²SCAN (500 eV) from distorted starts and from the neighbouring charges' structures, and then in HSE06 (450 eV) from the best of those, at Γ. Spin–orbit coupling and zero-point motion are left out. Charged cells have Kumagai and Oba's correction, and vertical levels that of Gake et al., both in our own code, with the film's dielectric constants from perturbation theory in r²SCAN, at Γ in one to three of its cells.", "known_error": "In our tests, mostly on vacancies, H and main-group guests in oxides and nitrides, a site's thermodynamic level in HSE06 moved by 0.05 eV in VASP at the same structures (root mean square), by 0.2 in a cell four times as large, and by 0.2 with 60% more starts, which moved a mean of six sites by 0.1. Most hardly moved, and a few by 1 eV or more. Those starts moved HSE06's vertical levels by 0.4 eV, and formation energies in both HSE06 and r²SCAN by 0.2, apart from two sites in Si₃N₄. Where we compared them, HSE06's gaps of such cells lay from about 1.5 eV under measured ones (SiO₂ and AlN) to about 1 over (Nb₂O₅), so whether a level near an edge is in a real film's gap isn't settled.", "check_against_measurements": "In HSE06, eleven vertical levels in amorphous oxides were 0.9 eV from measured absorption, photoemission and detrapping energies (root mean square), which misses our bar of 0.6, though an absorption also has the attraction that these leave out. The error in a change was 1.2 eV, against 2.1 for predicting none. HSE06's thermodynamic levels in two silicate glasses failed against redox potentials in melts: under 80% of pairs were in order, and changes were worse than predicting none. A melt compensates each charge and these cells don't, and the errors follow the defect's charge, by about 1 eV for each unit.", "definitions": "A level is the Fermi level at which two relaxed charges are equal in energy, whatever barrier lies between them. A vertical level keeps the atoms of its first charge, and has no attraction between electron and hole. Each method's edges are its own highest filled and lowest empty levels of the same cell with nothing added. They can be tail states, and they and the film's own traps can lie on the miscoordinated atoms that a fast quench leaves. U is the level at which a charge gains an electron less that at which it loses one. It is given only at sites where every carrier is on or beside the defect, and the spin on the C changes in both steps with no bond between anions made or broken, so its mean needn't be the difference of the mean levels. A carrier counts as spread if under about half of it lies in a sphere of 15 atoms' volume. So small a cell can't hold a shallow, hydrogen-like state. A state with no unpaired electron is spin-restricted. Each method has its own state of each charge, which is the lowest that it found, except that one with a spread carrier has to be 0.7 eV lower to count, and one with a carrier trapped elsewhere 0.5 eV. Charges that weren't tried can be lower, as the film itself can trap further carriers. A bond is any contact within 0.45 Å of the covalent radii's sum that no third atom bridges at over 80°. Formation energies have the Fermi level at the method's own valence edge, and exchange atoms with graphite. They leave out what the glass itself gained, where undoing the defect shows a gain. If the C held all the change, its formal valence would be the charge. An atom's spin or share is that in its Voronoi cell.", "charges_tried": ["+4", "+3", "+2", "+1", "0", "−1", "−2", "−3", "−4"], "site": "3 of 6", "place_angstrom": [3.77, 9.03, 3.95], "the_host_cells_atoms_by_number_of_bonds_in_r2scan": {"O": {"2": 15, "3": 51, "4": 6}, "Ti": {"5": 11, "6": 23, "7": 2}}, "structure_before_relaxing_made_from_the_r2scan_host": {"lattice_angstrom": [[10.487, 0.106, 0.014], [0.114, 10.981, 0.241], [0.017, 0.239, 10.713]], "positions_angstrom": {"O1": [6.76, 10.45, 10.22], "O2": [5.53, 4.83, 2.28], "O3": [4.77, 5.55, 10.15], "O4": [4.25, 8.07, 8.54], "O5": [6.57, 1.28, 1.33], "O6": [2.35, 3.66, 6.35], "O7": [2.44, 10.53, 4.53], "O8": [7.01, 5.62, 9.1], "O9": [0.89, 9.74, 0.11], "O10": [2.96, 9.18, 2.09], "O11": [5.14, 6.14, 7.32], "O12": [2.54, 11.28, 7.85], "O13": [1.26, 11.02, 2.43], "O14": [10.51, 5.24, 1.99], "O15": [5.25, 8.4, 5.93], "O16": [8.03, 5.24, 6.68], "O17": [10.33, 3.77, 10.89], "O18": [1.51, 1.32, -0.18], "O19": [10.34, 4.93, 7.31], "O20": [3.52, 6.74, 1.22], "O21": [10.3, 7.32, 6.8], "O22": [0.78, 2.41, 7.95], "O23": [7.03, 9.34, 4.1], "O24": [3.74, 6.77, 4.85], "O25": [6.07, 3.58, 7.82], "O26": [4.7, 3.18, 0.64], "O27": [0.74, 2.7, 3.22], "O28": [9.84, 6.08, 9.46], "O29": [2.83, 9.12, 6.83], "O30": [0.33, 7.08, 0.6], "O31": [8.21, 10.33, 1.95], "O32": [8.21, 3.77, 2.57], "O33": [4.35, 1.87, 6.59], "O34": [9.52, 1.55, 1.7], "O35": [2.28, 6.34, 6.64], "O36": [9.49, 0.78, 10.05], "O37": [1.32, 7.17, 3.48], "O38": [3.7, 0.89, 0.93], "O39": [1.83, 5.41, 9.43], "O40": [3.73, 10.24, 10.18], "O41": [3.15, 4.97, 3.31], "O42": [10.23, 10.97, 6.58], "O43": [1.46, 1.49, 5.5], "O44": [0.58, 9.13, 5.17], "O45": [6.75, 1.93, 5.93], "O46": [3.51, 2.12, 3.72], "O47": [2.32, 4.02, 0.86], "O48": [6.95, 8.31, 8.52], "O49": [8.75, 9.08, 10.48], "O50": [0.47, 4.95, 4.96], "O51": [6.54, 6.06, 4.81], "O52": [5.69, 9.83, 1.75], "O53": [7.14, 3.56, 0.11], "O54": [5.52, 7.39, 3.0], "O55": [8.14, 7.61, 2.1], "O56": [1.34, 7.93, 8.83], "O57": [5.59, 1.83, 9.49], "O58": [9.43, 2.62, 5.8], "O59": [5.1, 4.12, 5.14], "O60": [5.49, 11.17, 4.68], "O61": [5.88, 7.73, 0.26], "O62": [5.42, 10.62, 7.65], "O63": [3.34, 3.02, 9.01], "O64": [6.24, 2.22, 3.41], "O65": [7.73, 0.83, 7.91], "O66": [9.6, 9.26, 8.29], "O67": [8.37, 7.79, 5.57], "O68": [8.86, 3.25, 8.81], "O69": [8.22, 0.63, 4.18], "O70": [10.38, 9.05, 2.5], "O71": [9.11, 6.4, 3.88], "O72": [7.87, 10.01, 6.6], "Ti73": [10.1, 7.09, 2.41], "Ti74": [6.88, 0.27, 3.06], "Ti75": [0.61, 5.41, 10.81], "Ti76": [2.98, 2.71, 10.76], "Ti77": [8.49, 1.1, 5.98], "Ti78": [5.48, 0.38, 0.22], "Ti79": [4.95, 5.67, 3.89], "Ti80": [7.42, 7.51, 3.91], "Ti81": [9.43, 6.11, 5.74], "Ti82": [3.8, 7.49, 6.71], "Ti83": [4.58, 8.16, 1.65], "Ti84": [1.9, 1.37, 3.67], "Ti85": [1.07, 6.27, 8.04], "Ti86": [3.83, 9.94, 8.34], "Ti87": [7.85, 9.9, 8.75], "Ti88": [0.51, 3.39, 6.18], "Ti89": [2.47, 10.56, 0.81], "Ti90": [1.44, 9.22, 3.44], "Ti91": [6.04, 1.59, 7.64], "Ti92": [1.59, 10.61, 6.23], "Ti93": [5.01, 2.14, 4.78], "Ti94": [0.11, 8.61, 9.93], "Ti95": [6.15, 4.94, 6.49], "Ti96": [5.8, 7.1, 9.22], "Ti97": [2.7, 2.28, 7.46], "Ti98": [3.92, 4.97, 1.14], "Ti99": [9.79, -0.08, 1.13], "Ti100": [6.17, 9.84, 5.77], "Ti101": [9.58, 9.05, 6.4], "Ti102": [9.91, 3.35, 2.09], "Ti103": [5.78, 3.96, 9.72], "Ti104": [6.61, 3.27, 1.87], "Ti105": [2.11, 5.84, 4.5], "Ti106": [8.69, 4.97, 8.52], "Ti107": [7.34, 8.94, 0.95], "Ti108": [10.29, 2.3, 9.58], "C109": [3.77, 9.03, 3.95]}}, "gap_in_hse06_ev": 4.27, "gap_in_r2scan_ev": 3.01, "levels": [{"charges": "+4/+3", "above_valence_edge_in_hse06_ev": 3.7, "below_conduction_edge_in_hse06_ev": 0.57, "above_valence_edge_in_r2scan_ev": 2.48}, {"charges": "+3/+2", "above_valence_edge_in_hse06_ev": 2.03, "below_conduction_edge_in_hse06_ev": 2.24, "above_valence_edge_in_r2scan_ev": 1.25}, {"charges": "+2/+1", "above_valence_edge_in_hse06_ev": 3.71, "below_conduction_edge_in_hse06_ev": 0.56, "above_valence_edge_in_r2scan_ev": 2.92, "notes_on_hse06": ["Here the spin changes on the atoms beside the C, and hardly on the C itself."]}, {"charges": "+1/0", "above_valence_edge_in_hse06_ev": 3.54, "below_conduction_edge_in_hse06_ev": 0.73, "above_valence_edge_in_r2scan_ev": 2.78, "notes_on_hse06": ["Here neither charge is the lowest anywhere in the gap.", "Here the spin changes on the atoms beside the C, and hardly on the C itself."]}, {"charges": "0/−1", "above_valence_edge_in_hse06_ev": 3.41, "below_conduction_edge_in_hse06_ev": 0.86, "above_valence_edge_in_r2scan_ev": 2.59}, {"charges": "−1/−2", "above_valence_edge_in_hse06_ev": 3.56, "below_conduction_edge_in_hse06_ev": 0.71, "above_valence_edge_in_r2scan_ev": 2.73}, {"charges": "−2/−3", "above_valence_edge_in_hse06_ev": 3.84, "below_conduction_edge_in_hse06_ev": 0.43, "above_valence_edge_in_r2scan_ev": 3.01, "notes_on_hse06": ["Here a carrier lies mainly on the film's atoms beyond the defect's first neighbours at charge −3, in a trap that the film has anyway or that the defect made."]}, {"charges": "−3/−4", "above_valence_edge_in_hse06_ev": 4.16, "below_conduction_edge_in_hse06_ev": 0.11, "above_valence_edge_in_r2scan_ev": 3.3, "notes_on_hse06": ["Here a carrier lies mainly on the film's atoms beyond the defect's first neighbours at charge −3, in a trap that the film has anyway or that the defect made."]}, {"charges": "+4/+2", "above_valence_edge_in_hse06_ev": 2.86, "below_conduction_edge_in_hse06_ev": 1.4, "above_valence_edge_in_r2scan_ev": 1.86}, {"charges": "+2/0", "above_valence_edge_in_hse06_ev": 3.62, "below_conduction_edge_in_hse06_ev": 0.64, "above_valence_edge_in_r2scan_ev": 2.85}, {"charges": "+1/−1", "above_valence_edge_in_hse06_ev": 3.48, "below_conduction_edge_in_hse06_ev": 0.79, "above_valence_edge_in_r2scan_ev": 2.68}, {"charges": "+2/−1", "above_valence_edge_in_hse06_ev": 3.55, "below_conduction_edge_in_hse06_ev": 0.71, "above_valence_edge_in_r2scan_ev": 2.76}], "vertical_levels": [{"from_charge": "+3", "to_charge": "+4", "above_valence_edge_in_hse06_ev": 0.45, "below_conduction_edge_in_hse06_ev": 3.82}, {"from_charge": "+3", "to_charge": "+2", "above_valence_edge_in_hse06_ev": 3.84, "below_conduction_edge_in_hse06_ev": 0.43}, {"from_charge": "+2", "to_charge": "+3", "above_valence_edge_in_hse06_ev": 0.33, "below_conduction_edge_in_hse06_ev": 3.94}, {"from_charge": "+1", "to_charge": "+2", "above_valence_edge_in_hse06_ev": 2.55, "below_conduction_edge_in_hse06_ev": 1.71}, {"from_charge": "0", "to_charge": "+1", "above_valence_edge_in_hse06_ev": 1.44, "below_conduction_edge_in_hse06_ev": 2.83}, {"from_charge": "−1", "to_charge": "0", "above_valence_edge_in_hse06_ev": 2.13, "below_conduction_edge_in_hse06_ev": 2.14}, {"from_charge": "−1", "to_charge": "−2", "above_valence_edge_in_hse06_ev": 4.39, "below_conduction_edge_in_hse06_ev": -0.12, "notes_on_hse06": ["Here it lies within the conduction band."]}, {"from_charge": "−2", "to_charge": "−1", "above_valence_edge_in_hse06_ev": 2.66, "below_conduction_edge_in_hse06_ev": 1.6}, {"from_charge": "−4", "to_charge": "−3", "above_valence_edge_in_hse06_ev": 2.14, "below_conduction_edge_in_hse06_ev": 2.13}], "u_by_charge_in_hse06_ev": {"+3": -1.66, "−1": 0.15}, "states_in_hse06": [{"charge": "+4", "unpaired_electrons": 0, "lowest_of_the_charges_tried_at_fermi_levels": "below 2.86 eV", "formation_energy_in_r2scan_ev": -5.43, "correction_included_in_hse06_ev": 0.98, "bonds_of_the_added_C": "O at 1.26, O at 1.27, O at 1.29 Å", "other_minima": [{"uncorrected_energy_over_this_in_hse06_ev": 0.85, "unpaired_electrons": 0}], "unpaired_electrons_tried_in_either_method": [0], "starts": {"HSE06": 2, "r²SCAN": 13}, "largest_force_ev_per_angstrom": 0.039, "relaxed_positions_of_atoms_that_moved_over_0.15_angstrom": {"O6": [2.23, 3.59, 6.03], "O7": [3.08, 9.15, 3.52], "O10": [3.09, 9.56, 1.4], "O12": [2.49, 11.15, 8.36], "O13": [2.12, 11.0, 2.77], "O14": [10.43, 5.11, 1.98], "O18": [1.49, 1.44, -0.49], "O20": [3.53, 6.75, 1.41], "O24": [3.68, 6.62, 4.9], "O27": [0.81, 2.74, 3.38], "O32": [8.3, 3.41, 2.41], "O34": [10.08, 1.28, 1.71], "O36": [9.38, 0.92, 9.97], "O37": [1.13, 6.74, 3.78], "O38": [3.6, 0.94, 0.46], "O40": [4.17, 10.27, 9.96], "O41": [3.15, 4.81, 3.44], "O42": [10.19, 10.96, 6.83], "O43": [1.89, 0.92, 5.52], "O44": [0.68, 9.19, 5.48], "O49": [8.88, 9.3, 10.63], "O50": [0.32, 4.86, 5.04], "O62": [5.57, 10.65, 7.53], "O63": [3.35, 3.15, 8.82], "O66": [9.52, 9.12, 8.39], "O67": [8.49, 7.83, 5.45], "O70": [10.58, 8.84, 2.73], "O71": [8.95, 6.22, 3.85], "Ti73": [10.04, 6.86, 2.48], "Ti76": [2.97, 2.87, 10.58], "Ti84": [2.01, 1.52, 3.76], "Ti86": [4.07, 9.87, 8.17], "Ti88": [0.3, 3.44, 6.31], "Ti89": [2.51, 10.78, -0.25], "Ti90": [1.3, 8.5, 3.93], "Ti92": [1.49, 10.54, 6.76], "Ti99": [9.69, -0.16, 0.85], "Ti102": [10.01, 3.18, 2.07], "Ti105": [2.2, 5.33, 4.81], "Ti108": [10.23, 2.38, 9.47], "C109": [2.79, 9.95, 2.56]}}, {"charge": "+3", "unpaired_electrons": 1, "carriers": "on or beside the defect", "formation_energy_in_r2scan_ev": -2.96, "correction_included_in_hse06_ev": 0.52, "bonds_of_the_added_C": "O at 1.20, O at 1.24, Ti at 2.61 Å", "atoms_with_most_spin": [{"atom": "C109", "spin": 0.55}, {"atom": "O7", "spin": 0.16, "from_the_added_atom_angstrom": 1.2, "bonds": "C at 1.20, Ti at 2.17 Å"}], "other_minima": [{"uncorrected_energy_over_this_in_hse06_ev": 0.09, "unpaired_electrons": 1}], "unpaired_electrons_tried_in_either_method": [1], "starts": {"HSE06": 3, "r²SCAN": 24}, "largest_force_ev_per_angstrom": 0.026, "relaxed_positions_of_atoms_that_moved_over_0.15_angstrom": {"O2": [5.48, 4.64, 2.37], "O6": [2.14, 3.41, 6.16], "O7": [3.33, 9.46, 4.21], "O10": [2.85, 8.95, 1.76], "O13": [1.62, 10.94, 2.59], "O14": [10.37, 5.19, 1.98], "O15": [5.4, 8.5, 6.06], "O19": [10.36, 5.03, 7.42], "O20": [3.79, 6.47, 1.88], "O23": [6.87, 9.7, 4.19], "O25": [6.22, 3.55, 7.7], "O32": [8.19, 3.5, 2.56], "O34": [9.7, 1.4, 1.6], "O35": [2.37, 6.28, 6.75], "O36": [9.42, 0.78, 9.9], "O37": [1.17, 7.1, 3.54], "O41": [3.09, 4.87, 3.72], "O42": [10.24, 10.95, 6.78], "O43": [1.75, 0.9, 5.14], "O44": [0.72, 9.29, 5.14], "O45": [6.58, 1.28, 5.78], "O46": [3.57, 2.24, 3.63], "O49": [8.81, 9.21, 10.57], "O51": [6.44, 6.16, 4.74], "O54": [5.59, 7.58, 3.06], "O60": [4.73, 11.05, 4.94], "O64": [6.22, 1.95, 3.43], "O67": [8.48, 7.97, 5.4], "O69": [8.59, 0.6, 4.2], "O71": [8.94, 6.32, 3.85], "Ti74": [7.27, 0.29, 3.08], "Ti79": [4.82, 5.86, 3.7], "Ti84": [1.96, 1.47, 3.43], "Ti88": [0.34, 3.48, 6.37], "Ti90": [1.37, 9.03, 3.37], "Ti92": [1.54, 10.55, 6.46], "Ti93": [4.97, 2.29, 4.77], "Ti98": [4.05, 4.87, 1.01], "Ti99": [9.68, -0.19, 0.9], "Ti100": [6.18, 10.0, 5.98], "Ti105": [2.09, 5.82, 4.71], "C109": [3.78, 10.57, 4.3]}}, {"charge": "+2", "unpaired_electrons": 0, "carriers": "on or beside the defect", "lowest_of_the_charges_tried_at_fermi_levels": "above 2.86 eV and below 3.55 eV", "formation_energy_in_r2scan_ev": -1.71, "correction_included_in_hse06_ev": 0.24, "bonds_of_the_added_C": "O at 1.24, O at 1.30, Ti at 2.28, Ti at 2.68 Å", "other_minima": [{"uncorrected_energy_over_this_in_hse06_ev": 0.21, "unpaired_electrons": 0}, {"uncorrected_energy_over_this_in_hse06_ev": 0.3, "unpaired_electrons": 0}], "unpaired_electrons_tried_in_either_method": [0, 2], "starts": {"HSE06": 3, "r²SCAN": 35}, "largest_force_ev_per_angstrom": 0.034, "relaxed_positions_of_atoms_that_moved_over_0.15_angstrom": {"O2": [5.48, 4.64, 2.38], "O6": [2.22, 3.59, 6.29], "O7": [3.38, 9.48, 4.06], "O10": [2.87, 8.95, 1.71], "O13": [1.54, 10.95, 2.59], "O14": [10.32, 5.22, 1.94], "O15": [5.37, 8.5, 6.05], "O16": [8.03, 5.38, 6.62], "O20": [3.81, 6.49, 1.89], "O21": [10.39, 7.38, 6.68], "O23": [6.85, 9.7, 4.16], "O25": [6.26, 3.55, 7.71], "O27": [0.76, 2.82, 3.11], "O32": [8.14, 3.51, 2.61], "O33": [4.36, 2.02, 6.68], "O34": [9.65, 1.44, 1.73], "O37": [1.18, 7.07, 3.54], "O41": [3.11, 4.85, 3.71], "O43": [1.3, 1.38, 5.29], "O44": [0.78, 9.31, 5.08], "O45": [6.53, 1.23, 5.78], "O51": [6.42, 6.13, 4.73], "O54": [5.62, 7.58, 3.06], "O58": [9.29, 2.62, 5.94], "O59": [5.25, 4.0, 5.12], "O60": [4.54, 10.98, 5.15], "O64": [6.12, 1.88, 3.41], "O67": [8.5, 7.96, 5.38], "O69": [8.54, 0.62, 4.16], "O71": [8.95, 6.29, 3.84], "Ti74": [7.25, 0.27, 3.04], "Ti79": [4.82, 5.89, 3.68], "Ti84": [1.81, 1.47, 3.55], "Ti88": [0.38, 3.4, 6.29], "Ti90": [1.44, 9.0, 3.37], "Ti98": [4.05, 4.88, 1.03], "Ti100": [6.13, 10.02, 5.91], "Ti104": [6.54, 3.13, 1.91], "Ti105": [2.1, 5.78, 4.72], "C109": [3.39, 10.46, 4.81]}}, {"charge": "+1", "unpaired_electrons": 1, "carriers": "on or beside the defect", "formation_energy_in_r2scan_ev": 1.21, "correction_included_in_hse06_ev": 0.07, "bonds_of_the_added_C": "O at 1.25, O at 1.31, Ti at 2.29, Ti at 2.65 Å", "atoms_with_most_spin": [{"atom": "Ti92", "spin": 0.68, "from_the_added_atom_angstrom": 2.6, "bonds": "O at 1.92, O at 1.92, O at 1.99, O at 2.04, O at 2.07, C at 2.65 Å"}, {"atom": "Ti84", "spin": 0.1, "from_the_added_atom_angstrom": 2.3, "bonds": "O at 1.79, O at 1.83, O at 1.86, O at 2.00, C at 2.29 Å"}], "other_minima": [{"uncorrected_energy_over_this_in_hse06_ev": -0.13, "unpaired_electrons": 1, "carriers": "some trapped elsewhere in the film"}], "unpaired_electrons_tried_in_either_method": [1], "starts": {"HSE06": 2, "r²SCAN": 49}, "largest_force_ev_per_angstrom": 0.03, "relaxed_positions_of_atoms_that_moved_over_0.15_angstrom": {"O2": [5.52, 4.65, 2.37], "O7": [3.33, 9.49, 4.14], "O10": [2.89, 8.95, 1.73], "O13": [1.56, 10.9, 2.62], "O14": [10.33, 5.16, 1.92], "O15": [5.37, 8.52, 6.07], "O16": [8.04, 5.39, 6.66], "O20": [3.82, 6.48, 1.9], "O21": [10.39, 7.36, 6.68], "O23": [6.87, 9.69, 4.19], "O25": [6.21, 3.59, 7.73], "O27": [0.68, 2.59, 3.0], "O32": [8.19, 3.37, 2.55], "O33": [4.33, 2.07, 6.67], "O34": [9.69, 1.4, 1.2], "O36": [9.38, 0.57, 9.68], "O37": [1.19, 7.07, 3.55], "O41": [3.1, 4.87, 3.71], "O43": [1.3, 1.51, 5.43], "O44": [0.68, 9.32, 5.08], "O45": [6.52, 1.29, 5.77], "O46": [3.43, 2.26, 3.78], "O48": [7.07, 8.39, 8.72], "O49": [8.89, 9.21, 10.62], "O54": [5.61, 7.58, 3.1], "O58": [9.25, 2.65, 5.93], "O60": [4.59, 11.06, 5.03], "O64": [6.08, 1.9, 3.38], "O67": [8.44, 7.95, 5.44], "O69": [8.5, 0.7, 4.09], "Ti74": [7.18, 0.27, 3.02], "Ti79": [4.84, 5.86, 3.72], "Ti87": [8.08, 10.17, 8.81], "Ti90": [1.39, 9.07, 3.39], "Ti93": [4.91, 2.25, 4.8], "Ti96": [5.91, 7.2, 9.14], "Ti98": [4.09, 4.9, 1.03], "Ti99": [9.66, -0.3, 0.77], "Ti100": [6.1, 10.05, 5.94], "Ti102": [9.89, 3.21, 1.93], "Ti104": [6.55, 3.11, 1.9], "Ti105": [2.11, 5.82, 4.72], "C109": [3.45, 10.67, 4.51]}}, {"charge": "0", "unpaired_electrons": 0, "carriers": "on or beside the defect", "formation_energy_in_r2scan_ev": 3.99, "bonds_of_the_added_C": "O at 1.23, Ti at 2.10, Ti at 2.15 Å", "other_minima": [{"uncorrected_energy_over_this_in_hse06_ev": 0.09, "unpaired_electrons": 2, "carriers": "some trapped elsewhere in the film"}, {"uncorrected_energy_over_this_in_hse06_ev": 0.4, "unpaired_electrons": 0}], "unpaired_electrons_tried_in_either_method": [0, 2], "starts": {"HSE06": 3, "r²SCAN": 53}, "largest_force_ev_per_angstrom": 0.025, "relaxed_positions_of_atoms_that_moved_over_0.15_angstrom": {"O6": [2.34, 3.77, 6.23], "O11": [5.24, 6.2, 7.49], "O14": [10.35, 5.22, 1.89], "O15": [5.08, 8.45, 5.84], "O24": [4.1, 6.13, 5.34], "O37": [1.28, 6.57, 3.45], "O41": [3.33, 4.96, 3.32], "O59": [5.38, 3.97, 5.08], "O70": [10.49, 8.82, 2.62], "Ti73": [9.9, 7.09, 2.29], "Ti90": [1.49, 9.41, 3.49], "Ti105": [2.28, 5.45, 4.79], "C109": [2.02, 7.38, 4.0]}}, {"charge": "−1", "unpaired_electrons": 1, "carriers": "on or beside the defect", "lowest_of_the_charges_tried_at_fermi_levels": "above 3.55 eV and below 3.56 eV", "formation_energy_in_r2scan_ev": 6.57, "correction_included_in_hse06_ev": -0.05, "bonds_of_the_added_C": "O at 1.27, Ti at 1.97, Ti at 2.07 Å", "atoms_with_most_spin": [{"atom": "Ti89", "spin": 0.43, "from_the_added_atom_angstrom": 2.0, "bonds": "O at 1.94, O at 1.96, O at 1.97, C at 1.97, O at 2.10, O at 2.14 Å"}, {"atom": "C109", "spin": 0.31}, {"atom": "O10", "spin": 0.13, "from_the_added_atom_angstrom": 1.3, "bonds": "C at 1.27, Ti at 2.03, Ti at 2.15 Å"}], "other_minima": [{"uncorrected_energy_over_this_in_hse06_ev": 0.42, "unpaired_electrons": 1}], "unpaired_electrons_tried_in_either_method": [1, 3], "starts": {"HSE06": 2, "r²SCAN": 31}, "largest_force_ev_per_angstrom": 0.02, "relaxed_positions_of_atoms_that_moved_over_0.15_angstrom": {"O10": [3.31, 8.64, 3.13], "O40": [3.74, 10.37, 10.05], "O54": [5.66, 7.24, 3.01], "Ti83": [4.73, 8.06, 1.61], "C109": [3.03, 9.17, 2.01]}}, {"charge": "−2", "unpaired_electrons": 0, "carriers": "on or beside the defect", "lowest_of_the_charges_tried_at_fermi_levels": "above 3.56 eV and below 3.84 eV", "formation_energy_in_r2scan_ev": 9.31, "correction_included_in_hse06_ev": -0.03, "bonds_of_the_added_C": "O at 1.32, Ti at 1.86, Ti at 2.02, Ti at 2.06 Å", "other_minima": [{"uncorrected_energy_over_this_in_hse06_ev": 0.26, "unpaired_electrons": 2, "carriers": "some trapped elsewhere in the film"}, {"uncorrected_energy_over_this_in_hse06_ev": 0.35, "unpaired_electrons": 0}], "unpaired_electrons_tried_in_either_method": [0, 2], "starts": {"HSE06": 3, "r²SCAN": 30}, "largest_force_ev_per_angstrom": 0.021, "relaxed_positions_of_atoms_that_moved_over_0.15_angstrom": {"O10": [3.47, 8.7, 3.22], "O24": [3.79, 6.65, 4.95], "O54": [5.67, 7.23, 3.0], "C109": [3.08, 9.32, 2.12]}}, {"charge": "−3", "unpaired_electrons": 1, "carriers": "some trapped elsewhere in the film", "lowest_of_the_charges_tried_at_fermi_levels": "above 3.84 eV and below 4.16 eV", "formation_energy_in_r2scan_ev": 12.32, "correction_included_in_hse06_ev": 0.03, "bonds_of_the_added_C": "O at 1.32, Ti at 1.86, Ti at 2.05, Ti at 2.05 Å", "atoms_with_most_spin": [{"atom": "Ti95", "spin": 0.74, "from_the_added_atom_angstrom": 6.9, "bonds": "O at 1.86, O at 1.97, O at 1.98, O at 2.01, O at 2.01 Å"}], "other_minima": [{"uncorrected_energy_over_this_in_hse06_ev": 0.3, "unpaired_electrons": 1}], "unpaired_electrons_tried_in_either_method": [1], "starts": {"HSE06": 3, "r²SCAN": 24}, "largest_force_ev_per_angstrom": 0.033, "relaxed_positions_of_atoms_that_moved_over_0.15_angstrom": {"O10": [3.46, 8.67, 3.23], "O11": [5.06, 6.18, 7.44], "O21": [10.2, 7.3, 6.92], "O24": [3.8, 6.6, 4.99], "O40": [3.79, 10.39, 10.11], "O44": [0.62, 9.09, 5.32], "O54": [5.66, 7.21, 2.98], "C109": [3.07, 9.3, 2.13]}}, {"charge": "−4", "unpaired_electrons": 0, "carriers": "on or beside the defect", "lowest_of_the_charges_tried_at_fermi_levels": "above 4.16 eV", "formation_energy_in_r2scan_ev": 15.62, "correction_included_in_hse06_ev": 0.25, "bonds_of_the_added_C": "Ti at 1.88, Ti at 1.92, Ti at 1.96 Å", "other_minima": [{"uncorrected_energy_over_this_in_hse06_ev": -0.11, "unpaired_electrons": 2, "carriers": "some away from the defect"}], "unpaired_electrons_tried_in_either_method": [0, 2], "starts": {"HSE06": 4, "r²SCAN": 25}, "largest_force_ev_per_angstrom": 0.034, "relaxed_positions_of_atoms_that_moved_over_0.15_angstrom": {"O7": [2.28, 10.53, 4.57], "O10": [2.83, 7.75, 4.84], "O11": [5.26, 6.26, 7.49], "O13": [1.34, 11.32, 2.31], "O18": [1.52, 1.5, -0.38], "O21": [10.12, 7.27, 7.01], "O24": [4.15, 5.91, 5.48], "O27": [0.67, 2.76, 3.34], "O34": [9.45, 1.55, 1.87], "O35": [2.25, 6.37, 6.85], "O36": [9.54, 0.89, 10.19], "O37": [1.19, 6.92, 3.42], "O41": [3.25, 5.23, 3.31], "O44": [0.56, 9.03, 5.44], "O50": [0.54, 5.08, 5.07], "O54": [5.45, 7.3, 3.11], "O59": [5.39, 3.92, 4.99], "O64": [6.21, 2.06, 3.3], "O70": [10.5, 9.01, 2.69], "Ti89": [2.51, 10.48, 0.97], "Ti90": [1.73, 8.83, 3.63], "Ti95": [6.04, 5.04, 6.41], "Ti99": [9.88, -0.01, 1.26], "Ti105": [2.26, 5.98, 4.74], "C109": [3.01, 9.14, 2.18]}}]}